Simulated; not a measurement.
{"formula": "K2NaScCl6", "space_group": "P2_1/c", "property": "spin–orbit splittings at the band edges", "method": {"name": "r²SCAN with spin–orbit coupling", "program": "dft", "known_error": "In our tests on 11 semiconductors with no atom heavier than tellurium, r²SCAN's split-off energies were typically 5% under the measured ones (in Carrier and Wei, arXiv:cond-mat/0403409), while its gaps are usually too narrow, and its spin splittings have had only one test against measurement (Sakano et al., arXiv:1205.3005)."}, "notes": ["The bands, and so the gap, were made self-consistent with spin–orbit coupling, with no atom moved.", "The crystal has an inversion, which with time reversal keeps every level twofold, so no band's spins are split.", "Coordinates of k are in the reciprocal axes of the conventional cell.", "The remaining notes are on the crystal's structure and ground state.", "The gap of a halide in r²SCAN+rVV10 is typically 25 to 35% too narrow, by our tests."], "caution": "The crystal's structure or ground state is in some doubt; see the notes after the results.", "values": {"r²SCAN_gap_without_the_coupling_eV": 4.6, "r²SCAN_gap_with_the_coupling_eV": 4.59, "valence_top_at": "near k = (0.08, 0, −0.33)", "conduction_bottom_at": "Γ", "valence_spin_splitting_meV": 0, "valence_spin_splitting_coefficient_α_eV_Å": 0, "conduction_spin_splitting_meV": 0, "conduction_spin_splitting_coefficient_α_eV_Å": 0}, "structure": {"cell": {"a": 6.998, "b": 7.322, "c": 12.307, "beta": 124.93}, "sites": [["K", "4e", 0.2719, 0.0689, 0.7503], ["Na", "2a", 0, 0, 0], ["Sc", "2d", 0.5, 0, 0.5], ["Cl", "4e", 0.1759, 0.0162, 0.2614], ["Cl", "4e", 0.2521, 0.6871, 0.0428], ["Cl", "4e", 0.3592, 0.2141, 0.0427]], "relaxed_in": "r²SCAN+rVV10", "starting_structure": "a calculated one from the Open Quantum Materials Database"}, "ground_state": {"method": "r²SCAN+rVV10", "program": "dft", "energy_above_hull_meV_per_atom": 0, "magnetic_order": "none"}, "notes_on_the_results": {"notes": ["Without the coupling, neither edge is a threefold level that lies clear of the other bands, so no split-off energy is given.", "The remaining notes are on the crystal's structure and ground state.", "Learned potentials relaxed some other structures of this formula and put them higher, and DFT didn't calculate them, so one may still be lower."]}, "run_times": {"this_property": ["r²SCAN single point (20 atoms, 24 k-points): 24 s on 4 vCPUs (Intel Xeon).", "r²SCAN single point (20 atoms, 72 k-points): 6 s on 16 vCPUs (AMD EPYC).", "r²SCAN single point with band energies, 2 runs (20 atoms, 24 k-points): 6 s (bands at 25 k-points) and 8 s (bands at 54 k-points) on 16 vCPUs (AMD EPYC).", "r²SCAN single point with band energies (20 atoms, 24 k-points, bands at 10 k-points): 25 s on 4 vCPUs (Intel Xeon).", "r²SCAN+SOC single point with band energies (20 atoms, 24 k-points, with a search for the band edges over many further k-points): 24 s on 16 vCPUs (Intel Xeon).", "Together these used 15 vCPU-minutes."]}}